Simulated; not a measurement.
{"formula": "ScMgAu2", "space_group": "Fm-3m", "property": "Mössbauer parameters", "of": {"nucleus": "197Au"}, "method": {"name": "r²SCAN", "program": "dft", "known_error": "In our tests on ten salts, and no alloy, its splittings missed the measured ones by 0.4 mm/s on average, and by as much where they were small."}, "notes": ["The parameters are for atoms at rest. They are calculated with harder PAW data than usual. Velocities are for the γ ray of 77.3 keV.", "The line was fitted to shifts from −1.47 to +2.45 mm/s, so one outside that range may be further off.", "The values leave out spin–orbit coupling."], "values": {"sites": {"Au": {"isomer_shift_mm_per_s": null, "quadrupole_splitting_mm_per_s": 0}}}, "structure": {"cell": {"a": 6.649}, "sites": [["Sc", "4a", 0, 0, 0], ["Mg", "4b", 0.5, 0.5, 0.5], ["Au", "8c", 0.25, 0.25, 0.25]], "relaxed_in": "r²SCAN", "starting_structure": "a calculated one from the Materials Project"}, "ground_state": {"method": "r²SCAN", "program": "dft", "energy_above_hull_meV_per_atom": 0, "magnetic_order": "none"}, "notes_on_the_results": {"notes": ["At Au the isomer shift comes out as +5.33 mm/s.", "By Löwdin's projections, Au's d orbitals hold 9.70 electrons. These counts move charge from anions to cations, so they compare only between sites with like neighbours, and to about 0.03 electron.", "The isomer shift is against a source in Pt, from the density at the nucleus by a straight line that is fitted to the measured shifts of 12 sites. It misses those by nearly a fifth of their range, so the shift isn't given as a value."]}, "run_times": {"this_property": ["r²SCAN single point with electric field gradients, 2 runs (4 atoms, 800 eV cutoff): 18 s (5,488 k-points) and 53 s (24×24×24 k-mesh) on 4 vCPUs (AMD EPYC).", "r²SCAN single point (4 atoms, 14×14×14 k-mesh): 9 s on 4 vCPUs (AMD EPYC).", "Together these used 5.3 vCPU-minutes."]}}